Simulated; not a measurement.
{"material": "amorphous Si₀.₆In₀.₄O₁.₈ on 4H-SiC", "family": "amorphous insulators on GaN and silicon carbide", "design": {"channel": "4H-SiC", "host": "Si", "guest": "In", "share": 0.4, "nitrogen": 0}, "what": "one cell of amorphous Si₀.₆In₀.₄O₁.₈", "formula": "In16O72Si24", "method": "Quenched from the melt with the learned potential PET-MAD, which also gave the vibrations, and relaxed with its cell in r²SCAN (our DFT code). The gap with vibrations is from one snapshot, so its difference from the gap at rest is noisy. A gap is at Γ. It passes over one filled level for every 20 anions, and up to as many empty ones that are spread over fewer than ten atoms. The optical permittivity is from r²SCAN in VASP.", "check_against_measurements": {"summary": "Barriers for holes were compared with 18 photoemission values from three groups, mostly of simple oxides on GaN. A change of insulator within one group's values was 0.63 eV off, against 1.03 eV for predicting no change, but among the metal oxides alone it was hardly better than predicting no change. Barriers for electrons failed the same check (1.6 eV off, no better than no change), and oxynitrides, the interface's own dipole and the other properties are unchecked.", "properties": {"barrier for holes": {"bar": "missed, with an error in a change of 0.63 eV, where 0.5 was allowed and predicting no change gives 1.03", "least_change_taken_as_resolved": "0.65 eV"}}, "failed": {"barrier for electrons": "an error in a change of 1.63 eV, against a bar of 0.50 and 1.60 for predicting no change"}}, "known_limit": "Against 12 measured cases on GaN and SiC, ten of this method's conduction edges were within about 0.8 eV, as often high as low. MgO's was about 3 eV too low, and that of an oxide of Al and Ti 1.5 eV too high. So a change in the barrier for electrons between insulators was no better than predicting none.", "caveats": ["By our own rule, a cell is partly crystallised if its cations' strongest Bragg peak is over half a perfect crystal's. Glassy ones have 0.15 to 0.4 of it, and some lie between.", "The hybrid's gaps of these glasses can miss those of real films by about 2 eV either way. Silica's is 9.9 eV against a measured 8.9 (Afanas'ev and Stesmans, 2000), and MgO's barriers on GaN are 2.3 eV for holes and 0.1 for electrons, against a measured 1.2 and 2.8 (Supardan and colleagues, 2019)."], "quench_ps": 13.8, "partly_crystallised": false, "density_g_cm3": 3.755, "optical_permittivity_zz": 2.725, "gap_ev": {"r2scan": 2.746, "hse06": 3.886, "dielectric_dependent_pbe0": 5.81, "dielectric_dependent_pbe0_with_vibrations": 5.746}, "cations": {"In": {"anions_around": 4.812, "median_bond_angstrom": 2.095}, "Si": {"anions_around": 4.0, "median_bond_angstrom": 1.624}}, "largest_force_left_ev_angstrom": 0.052, "structure_from_learned_potential": {"lattice_angstrom": [[11.786, 0.0, 0.0], [0.0, 11.786, 0.0], [0.0, 0.0, 11.786]], "sites_fractional": [["O", 0.3215, 0.4882, 0.5868], ["O", 0.4919, 0.2029, 0.1968], ["O", 0.6802, 0.4072, 0.2684], ["Si", 0.7578, 0.0241, 0.6208], ["O", 0.3219, 0.7015, 0.9183], ["Si", 0.271, 0.4471, 0.7045], ["Si", 0.4022, 0.6009, 0.8706], ["O", 0.334, 0.8013, 0.7196], ["Si", 0.3719, 0.4326, 0.2857], ["O", 0.89, 0.2428, 0.3868], ["O", 0.4693, 0.5333, 0.9673], ["O", 0.3142, 0.5147, 0.8126], ["O", 0.9817, 0.3944, 0.9649], ["O", 0.831, 0.3025, 0.1222], ["O", 0.9321, 0.4296, 0.6163], ["Si", 0.4497, 0.743, 0.6778], ["In", 0.9154, 0.3831, 0.8021], ["Si", 0.6841, 0.7286, 0.0503], ["O", 0.2084, 0.8906, 0.8912], ["Si", 0.8035, 0.1371, 0.3866], ["O", 0.3512, 0.5693, 0.317], ["In", 0.6648, 0.2634, 0.8628], ["In", 0.1116, 0.2838, 0.3582], ["Si", 0.465, 0.4077, 0.0257], ["O", 0.7168, 0.7872, 0.3617], ["O", 0.0292, 0.1935, 0.7648], ["O", 0.1092, 0.3075, 0.5334], ["O", 0.3891, 0.942, 0.4872], ["In", 0.0222, 0.5817, 0.3508], ["O", 0.8939, 0.8082, 0.2397], ["O", 0.2861, 0.15, 0.8428], ["O", 0.6452, 0.0384, 0.6982], ["In", 0.8505, 0.3801, 0.2814], ["O", 0.5045, 0.2296, 0.8041], ["O", 0.9688, 0.0065, 0.8907], ["O", 0.7529, 0.1048, 0.5104], ["Si", 0.9809, 0.0614, 0.7673], ["O", 0.4865, 0.1465, 0.5156], ["In", 0.9153, 0.8867, 0.9966], ["O", 0.4731, 0.8058, 0.3368], ["O", 0.422, 0.025, 0.686], ["In", 0.178, 0.1802, 0.6793], ["O", 0.524, 0.9258, 0.8582], ["O", 0.9292, 0.7234, 0.9469], ["O", 0.441, 0.689, 0.55], ["Si", 0.7966, 0.7159, 0.2801], ["Si", 0.152, 0.814, 0.3643], ["In", 0.7599, 0.4995, 0.6337], ["In", 0.5263, 0.2107, 0.3702], ["O", 0.4256, 0.0336, 0.0521], ["O", 0.7146, 0.6577, 0.9368], ["O", 0.8426, 0.2437, 0.9047], ["Si", 0.2467, 0.7782, 0.829], ["O", 0.1055, 0.5344, 0.4982], ["Si", 0.6128, 0.4631, 0.3741], ["Si", 0.5356, 0.9619, 0.7293], ["O", 0.0182, 0.42, 0.289], ["O", 0.1879, 0.058, 0.1006], ["O", 0.6673, 0.1365, 0.9875], ["O", 0.5912, 0.3555, 0.0202], ["O", 0.1409, 0.7201, 0.7652], ["O", 0.6715, 0.4422, 0.4928], ["O", 0.9821, 0.9805, 0.1501], ["O", 0.6924, 0.1792, 0.3124], ["Si", 0.3778, 0.2539, 0.8392], ["In", 0.2813, 0.6175, 0.4834], ["O", 0.1835, 0.7737, 0.4955], ["O", 0.8091, 0.7785, 0.7678], ["O", 0.5483, 0.737, 0.0792], ["O", 0.8529, 0.6002, 0.3335], ["O", 0.7237, 0.672, 0.5871], ["Si", 0.3879, 0.0623, 0.5582], ["O", 0.0763, 0.1423, 0.2724], ["In", 0.2778, 0.0253, 0.9624], ["O", 0.6002, 0.0069, 0.1734], ["Si", 0.4773, 0.0645, 0.1742], ["O", 0.3088, 0.3155, 0.7293], ["O", 0.3736, 0.3281, 0.958], ["Si", 0.0649, 0.4301, 0.5826], ["O", 0.7643, 0.8926, 0.5802], ["O", 0.0076, 0.1875, 0.0591], ["O", 0.8611, 0.0598, 0.7001], ["O", 0.2711, 0.3504, 0.313], ["Si", 0.8129, 0.7726, 0.6297], ["O", 0.0483, 0.9044, 0.3629], ["O", 0.4876, 0.6499, 0.7726], ["In", 0.5961, 0.7379, 0.4705], ["O", 0.1299, 0.699, 0.295], ["Si", 0.0697, 0.1006, 0.1437], ["O", 0.74, 0.6712, 0.1622], ["O", 0.5808, 0.5949, 0.3511], ["O", 0.4223, 0.4413, 0.1559], ["O", 0.8558, 0.563, 0.7871], ["O", 0.8572, 0.0209, 0.333], ["Si", 0.8325, 0.6757, 0.8617], ["In", 0.6654, 0.233, 0.1342], ["Si", 0.9191, 0.2826, 0.0135], ["In", 0.4839, 0.6695, 0.2231], ["O", 0.2642, 0.1163, 0.5496], ["In", 0.0815, 0.8246, 0.6425], ["O", 0.938, 0.7519, 0.5803], ["O", 0.547, 0.84, 0.6556], ["O", 0.4862, 0.3923, 0.3657], ["O", 0.0755, 0.9951, 0.6867], ["O", 0.4105, 0.0284, 0.2894], ["Si", 0.3852, 0.9103, 0.3552], ["In", 0.6052, 0.9765, 0.999], ["O", 0.2633, 0.8703, 0.3088], ["O", 0.1321, 0.4439, 0.7038], ["Si", 0.9426, 0.9313, 0.2778], ["O", 0.7373, 0.8577, 0.0293], ["O", 0.7424, 0.3663, 0.7438]]}, "structure_after_r2scan": {"lattice_angstrom": [[11.957, 0.05, 0.009], [0.05, 11.608, -0.049], [0.009, -0.049, 11.672]], "sites_fractional": [["O", 0.3192, 0.491, 0.5882], ["O", 0.4961, 0.2053, 0.1985], ["O", 0.6789, 0.4041, 0.2628], ["Si", 0.7554, 0.0269, 0.6238], ["O", 0.3205, 0.7133, 0.9163], ["Si", 0.2678, 0.4505, 0.7061], ["Si", 0.3976, 0.6069, 0.8714], ["O", 0.3341, 0.8, 0.7112], ["Si", 0.3748, 0.4314, 0.2889], ["O", 0.8831, 0.2458, 0.39], ["O", 0.4618, 0.5416, 0.972], ["O", 0.3088, 0.5202, 0.8158], ["O", 0.9801, 0.3927, 0.9624], ["O", 0.8326, 0.3077, 0.1253], ["O", 0.9347, 0.4262, 0.6104], ["Si", 0.4507, 0.7414, 0.6747], ["In", 0.9166, 0.373, 0.7977], ["Si", 0.6887, 0.7256, 0.0496], ["O", 0.206, 0.9023, 0.8746], ["Si", 0.8003, 0.1381, 0.3884], ["O", 0.3518, 0.5697, 0.3197], ["In", 0.664, 0.2603, 0.8615], ["In", 0.1181, 0.2842, 0.3559], ["Si", 0.4642, 0.4123, 0.0255], ["O", 0.7198, 0.7841, 0.363], ["O", 0.0249, 0.1994, 0.7653], ["O", 0.1133, 0.3053, 0.5332], ["O", 0.397, 0.9407, 0.489], ["In", 0.0264, 0.5839, 0.3456], ["O", 0.8976, 0.8027, 0.2449], ["O", 0.2844, 0.1534, 0.8448], ["O", 0.6444, 0.0399, 0.7029], ["In", 0.8513, 0.3873, 0.2865], ["O", 0.5028, 0.2319, 0.8056], ["O", 0.9661, 0.0063, 0.8896], ["O", 0.7471, 0.1072, 0.5126], ["Si", 0.9757, 0.0656, 0.7671], ["O", 0.4805, 0.1523, 0.5233], ["In", 0.9161, 0.8841, 0.996], ["O", 0.4722, 0.8056, 0.3313], ["O", 0.4243, 0.0235, 0.6922], ["In", 0.1756, 0.181, 0.6817], ["O", 0.5292, 0.9202, 0.8614], ["O", 0.9316, 0.7179, 0.9468], ["O", 0.4447, 0.6855, 0.5461], ["Si", 0.7988, 0.711, 0.2804], ["Si", 0.1541, 0.8173, 0.3634], ["In", 0.7636, 0.4942, 0.6302], ["In", 0.5289, 0.2045, 0.3747], ["O", 0.424, 0.0386, 0.0516], ["O", 0.7195, 0.6533, 0.9347], ["O", 0.8395, 0.2403, 0.9086], ["Si", 0.2461, 0.7837, 0.8206], ["O", 0.1064, 0.5351, 0.4957], ["Si", 0.612, 0.4604, 0.3707], ["Si", 0.5378, 0.9602, 0.7326], ["O", 0.0207, 0.418, 0.2881], ["O", 0.182, 0.0494, 0.1006], ["O", 0.6624, 0.1392, 0.994], ["O", 0.5899, 0.3632, 0.016], ["O", 0.1425, 0.7206, 0.7595], ["O", 0.6753, 0.439, 0.4875], ["O", 0.9791, 0.9781, 0.1517], ["O", 0.6904, 0.1746, 0.3121], ["Si", 0.3769, 0.2562, 0.8396], ["In", 0.2818, 0.6211, 0.4839], ["O", 0.183, 0.7768, 0.4957], ["O", 0.8139, 0.7762, 0.7673], ["O", 0.5554, 0.7368, 0.0783], ["O", 0.8561, 0.5921, 0.3322], ["O", 0.7254, 0.6695, 0.5855], ["Si", 0.3885, 0.0611, 0.564], ["O", 0.0742, 0.1397, 0.275], ["In", 0.2785, 0.0263, 0.964], ["O", 0.5916, 0.9955, 0.1781], ["Si", 0.4764, 0.0661, 0.175], ["O", 0.3082, 0.3178, 0.7294], ["O", 0.373, 0.3319, 0.96], ["Si", 0.0664, 0.4306, 0.5807], ["O", 0.7651, 0.8937, 0.5825], ["O", 0.0054, 0.1863, 0.0607], ["O", 0.8559, 0.0673, 0.7033], ["O", 0.2761, 0.3466, 0.3123], ["Si", 0.8136, 0.7704, 0.6275], ["O", 0.0492, 0.9066, 0.3646], ["O", 0.4848, 0.6488, 0.7726], ["In", 0.5962, 0.737, 0.4677], ["O", 0.1335, 0.7014, 0.2908], ["Si", 0.0667, 0.0976, 0.1447], ["O", 0.7457, 0.6663, 0.1605], ["O", 0.5816, 0.5939, 0.3457], ["O", 0.4267, 0.4447, 0.1588], ["O", 0.8586, 0.5565, 0.784], ["O", 0.8569, 0.0192, 0.338], ["Si", 0.836, 0.6707, 0.8604], ["In", 0.6652, 0.2477, 0.1372], ["Si", 0.9174, 0.2831, 0.0155], ["In", 0.4817, 0.6657, 0.2175], ["O", 0.2628, 0.1071, 0.556], ["In", 0.0759, 0.8263, 0.6398], ["O", 0.9367, 0.7497, 0.575], ["O", 0.5485, 0.838, 0.6551], ["O", 0.4877, 0.3905, 0.3681], ["O", 0.0667, 0.0002, 0.6812], ["O", 0.4082, 0.0341, 0.2918], ["Si", 0.3864, 0.9121, 0.3551], ["In", 0.6071, 0.9741, 0.0036], ["O", 0.2642, 0.8753, 0.3113], ["O", 0.131, 0.4454, 0.7041], ["Si", 0.9426, 0.9296, 0.2812], ["O", 0.7417, 0.8564, 0.0304], ["O", 0.744, 0.3582, 0.7392]]}, "run_times": ["r²SCAN and HSE06 on the channel's crystal in our DFT code (8 atoms): 8 s on 16 vCPUs (Intel Xeon).", "melt, quench and vibrations of the glass with PET-MAD, 6 runs (112 atoms): 920 to 2,417 s each on 4 vCPUs (AMD EPYC, Intel Xeon).", "r²SCAN relaxation of the glass in our DFT code, 6 runs (112 atoms): 175 to 340 s each on 16 vCPUs (AMD EPYC, Intel Xeon).", "levels of the glass in our DFT code, once with HSE06 and twice with dielectric-dependent PBE0, 6 runs (112 atoms): 229 to 602 s each on 16 vCPUs (AMD EPYC, Intel Xeon).", "melt and quench of the insulator on the channel with PET-MAD, 10 runs (292 atoms): 1,297 to 2,616 s each on 16 vCPUs (AMD EPYC).", "r²SCAN relaxation of the stack in our DFT code, 10 runs (388 atoms): 229 to 1,146 s each on 16 vCPUs (AMD EPYC, Intel Xeon)."]}